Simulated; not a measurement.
{"formula": "WFe2", "space_group": "P6_3/mmc", "property": "shifts of the vibrations at Γ with pressure", "method": {"name": "harmonic modes at Γ, from force constants by displacements in r²SCAN, in cells with 2% less and more volume, with the shape and atoms relaxed, in the same magnetic order", "program": "The DFT code, with our own scripts for the modes and their slopes", "known_error": "In our only test on a metal, Sb, the slope was nearly twice the measured one, while in 14 insulators without moments, half of 62 measured slopes, all under 10 cm⁻¹ per GPa, were met within 0.4."}, "notes": ["A Grüneisen parameter is −d ln ν/d ln V, and a slope is that times the frequency over the bulk modulus, both at zero pressure and 0 K.", "In our tests, two codes' Grüneisen parameters differed by up to 0.15 for lines above 170 cm⁻¹, and mostly by up to 0.4 for those from 90 to 150, and none under 90 was compared. For a line near 90 cm⁻¹ that pressure softens fast, they were −5.9 and −4.4.", "In our tests on 20 non-magnetic metals in r²SCAN, 1.5 times the k-points along each axis changed the highest line's Grüneisen parameter by 3% or less in 18, and by 10 and 14% in the other two.", "The k-points can move a metal's low modes far: in our tests a denser mesh raised one by half in one metal, and made a large imaginary one real in another.", "The values leave out spin–orbit coupling.", "The remaining notes are on the crystal's structure and ground state.", "r²SCAN puts the magnetic metals Cr, Fe and Co too low in energy beside many of their compounds, so one that has been made can seem unstable, most of all where that element is among its competing phases.", "r²SCAN can give a metal moments that are too large, or that the real one lacks, and can choose the wrong order."], "caution": "Some of these results are doubtful; see the notes after them.", "values": {"highest_mode_slope_cm-1_per_GPa": 2.8, "highest_mode_gruneisen_parameter": 1.45, "least_gruneisen_parameter_of_modes_from_50_cm-1": 0.2, "modes": [{"frequency_cm-1": 92, "symmetry": "E2u", "allowed_in": "neither Raman nor infrared", "gruneisen_parameter": 0.2, "slope_cm-1_per_GPa": 0.1, "kinetic_energy_and_motion": "W 93%"}, {"frequency_cm-1": 114, "symmetry": "B1g", "allowed_in": "neither Raman nor infrared", "gruneisen_parameter": 1.0, "slope_cm-1_per_GPa": 0.5, "kinetic_energy_and_motion": "W 100%"}, {"frequency_cm-1": 117, "symmetry": "B2u", "allowed_in": "neither Raman nor infrared", "gruneisen_parameter": 2.5, "slope_cm-1_per_GPa": 1.3, "kinetic_energy_and_motion": "W 100%"}, {"frequency_cm-1": 128, "symmetry": "E2g", "allowed_in": "Raman", "gruneisen_parameter": 1.6, "slope_cm-1_per_GPa": 0.9, "kinetic_energy_and_motion": "W 81%, Fe 19%"}, {"frequency_cm-1": 131, "symmetry": "A1g", "allowed_in": "Raman", "gruneisen_parameter": 1.4, "slope_cm-1_per_GPa": 0.8, "kinetic_energy_and_motion": "W 100%"}, {"frequency_cm-1": 141, "symmetry": "E1g", "allowed_in": "Raman", "gruneisen_parameter": 1.6, "slope_cm-1_per_GPa": 1.0, "kinetic_energy_and_motion": "W 99%"}, {"frequency_cm-1": 166, "symmetry": "E1u", "allowed_in": "infrared", "gruneisen_parameter": 1.8, "slope_cm-1_per_GPa": 1.3, "kinetic_energy_and_motion": "Fe 63%, W 37%"}, {"frequency_cm-1": 168, "symmetry": "A2u", "allowed_in": "infrared", "gruneisen_parameter": 1.6, "slope_cm-1_per_GPa": 1.2, "kinetic_energy_and_motion": "Fe 63%, W 37%"}, {"frequency_cm-1": 174, "symmetry": "B1u", "allowed_in": "neither Raman nor infrared", "gruneisen_parameter": 1.58, "slope_cm-1_per_GPa": 1.2, "kinetic_energy_and_motion": "Fe 100%"}, {"frequency_cm-1": 176, "symmetry": "E2g", "allowed_in": "Raman", "gruneisen_parameter": 1.47, "slope_cm-1_per_GPa": 1.1, "kinetic_energy_and_motion": "Fe 81%, W 19%"}, {"frequency_cm-1": 185, "symmetry": "A2g", "allowed_in": "neither Raman nor infrared", "gruneisen_parameter": 0.95, "slope_cm-1_per_GPa": 0.8, "kinetic_energy_and_motion": "Fe 100%"}, {"frequency_cm-1": 186, "symmetry": "E2u", "allowed_in": "neither Raman nor infrared", "gruneisen_parameter": 1.02, "slope_cm-1_per_GPa": 0.8, "kinetic_energy_and_motion": "Fe 95%"}, {"frequency_cm-1": 229, "symmetry": "E1g", "allowed_in": "Raman", "gruneisen_parameter": 1.56, "slope_cm-1_per_GPa": 1.6, "kinetic_energy_and_motion": "Fe 99%"}, {"frequency_cm-1": 247, "symmetry": "E1u", "allowed_in": "infrared", "gruneisen_parameter": 1.67, "slope_cm-1_per_GPa": 1.8, "kinetic_energy_and_motion": "Fe 100%"}, {"frequency_cm-1": 250, "symmetry": "B1g", "allowed_in": "neither Raman nor infrared", "gruneisen_parameter": 1.49, "slope_cm-1_per_GPa": 1.6, "kinetic_energy_and_motion": "Fe 100%"}, {"frequency_cm-1": 281, "symmetry": "B2u", "allowed_in": "neither Raman nor infrared", "gruneisen_parameter": 0.8, "slope_cm-1_per_GPa": 1.0, "kinetic_energy_and_motion": "Fe 100%"}, {"frequency_cm-1": 305, "symmetry": "E2u", "allowed_in": "neither Raman nor infrared", "gruneisen_parameter": 1.7, "slope_cm-1_per_GPa": 2.3, "kinetic_energy_and_motion": "Fe 99%"}, {"frequency_cm-1": 322, "symmetry": "E2g", "allowed_in": "Raman", "gruneisen_parameter": 1.26, "slope_cm-1_per_GPa": 1.8, "kinetic_energy_and_motion": "Fe 99%"}, {"frequency_cm-1": 332, "symmetry": "E1u", "allowed_in": "infrared", "gruneisen_parameter": 1.37, "slope_cm-1_per_GPa": 2.0, "kinetic_energy_and_motion": "Fe 99%"}, {"frequency_cm-1": 367, "symmetry": "A2u", "allowed_in": "infrared", "gruneisen_parameter": 1.33, "slope_cm-1_per_GPa": 2.2, "kinetic_energy_and_motion": "Fe 99%"}, {"frequency_cm-1": 414, "symmetry": "A1g", "allowed_in": "Raman", "gruneisen_parameter": 1.27, "slope_cm-1_per_GPa": 2.3, "kinetic_energy_and_motion": "Fe 100%"}, {"frequency_cm-1": 434, "symmetry": "B2u", "allowed_in": "neither Raman nor infrared", "gruneisen_parameter": 1.45, "slope_cm-1_per_GPa": 2.8, "kinetic_energy_and_motion": "Fe 100%"}], "bulk_modulus_GPa": 226, "percent_change_of_axes_for_1_percent_of_volume": {"a": 0.33, "c": 0.33}}, "structure": {"cell": {"a": 4.785, "c": 7.806}, "sites": [["W", "4f", "1/3", "2/3", 0.06], ["Fe", "2a", 0, 0, 0], ["Fe", "6h", 0.8301, 0.6602, 0.25]], "relaxed_in": "r²SCAN", "starting_structure": "a calculated one from the Materials Project"}, "ground_state": {"method": "r²SCAN", "program": "dft", "energy_above_hull_meV_per_atom": 133, "magnetic_order": "ferromagnetic"}, "notes_on_the_results": {"notes": ["If it's really a metal, free electrons largely hide the infrared lines.", "A separate calculation of its harmonic spectrum, by frozen waves, found no imaginary mode at its own wavevectors."]}, "run_times": {"this_property": ["r²SCAN relaxation in a fixed cell, 5 runs (12 atoms, 847 k-points, spin-polarised): from 17 s (3 steps) to 29 s (2 steps) on 16 vCPUs, summing to 1.9 min.", "r²SCAN finite-difference Γ-point phonons with their ground state, 3 runs (12 atoms, 847 k-points, spin-polarised): 11 to 20 min each on 16 vCPUs (Intel Xeon), summing to 46 min.", "Together these used 13 vCPU-hours."]}}